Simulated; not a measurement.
{"formula": "LuNiGe2", "space_group": "Immm", "property": "optical response and colour of a metal", "method": {"name": "r²SCAN", "program": "dft", "known_error": "In our tests on 21 metals, its reflectance near 633 nm missed the measured one by 4 percentage points in the median, but by 19 to 28 in copper, TiN and AuAl₂, and in an earlier test by 38 in VN."}, "notes": ["The spectrum is that of independent particles, without local fields or spin–orbit coupling. The free electrons' damping isn't calculated, but taken as 0.1 eV. The transitions between bands are smeared by 0.1 eV, and their lifetimes, which would smooth peaks and dips, are left out.", "A reflectance is a flat surface's at normal incidence, and the colour is that of its mirror reflection in daylight. They and ε are means over polarisations. The film is free-standing and has that mean ε, and the sunlight is AM1.5G. The sphere is far smaller than the wavelength, and a value for a range is a mean over photon energy.", "The lowest plasmon is taken as the first energy at which ε₁ rises through zero with an ε₂ under 2, or under 5 if that zero is sharp. The strongest peak of energy loss can lie far higher. Over 8 eV ε₁ often grazes zero, so the plasmon can be many eV wide, and another zero could have counted. Its energy hasn't been tested against measurement."], "caution": "The crystal's structure or ground state is in some doubt; see the notes after the results.", "structure": {"cell": {"a": 4.08, "b": 8.38, "c": 15.749}, "sites": [["Lu", "4g", 0, 0.2406, 0], ["Lu", "4i", 0, 0, 0.2033], ["Ni", "8l", 0, 0.25, 0.3526], ["Ge", "4i", 0, 0, 0.4212], ["Ge", "4j", 0.5, 0, 0.077], ["Ge", "8l", 0, 0.3415, 0.1978]], "relaxed_in": "r²SCAN", "starting_structure": "a measured one from the Crystallography Open Database"}, "values": {"unscreened_plasma_energy_of_free_electrons_eV": 4.07, "least_unscreened_plasma_energy_over_polarisations_eV": 2.93, "polarisation_of_plasmon_and_onset": "along a", "lowest_plasmon_eV": 16.95, "interband_onset_eV": null, "reflectance_percent": {"450 nm": 47, "550 nm": 51, "633 nm": 50, "650 nm": 50}, "permittivity_at_633_nm": {"ε1": 4.5, "ε2": 20}, "interband_ε2": {"0.5 eV": 43, "0.75 eV": 26, "1 eV": 21, "1.25 eV": 24, "1.5 eV": 24, "2 eV": 20, "3 eV": 15, "5 eV": 11}, "colour_CIELAB": {"L*": 77, "a*": -2, "b*": 3, "C*": 4}, "sunlight_absorbed_by_an_opaque_piece_percent": 46, "daylight_through_a_10_nm_film_percent": 23, "width_of_hyperbolic_range_eV": 0.0, "absorption_of_a_small_sphere_in_water_um2_per_um3": {"400 to 700 nm": 13, "700 to 1350 nm": 5.7}, "mean_interband_ε2_from_800_to_2500_nm": 26}, "ground_state": {"method": "r²SCAN", "program": "dft", "energy_above_hull_meV_per_atom": 0, "magnetic_order": "none"}, "notes_on_the_results": {"notes": ["The free electrons' plasma energy is 4.07 eV (4.7 along a, 2.9 along b and 4.4 along c). The plasmon is given for light polarised along a, where the crystal conducts best. That polarisation's ε₁ first rises through zero at 1.21 eV, but with an ε₂ of 14 that is too damped to count as a plasmon. The lowest zero that is sharp, or has little loss, is the plasmon at 16.95 eV.", "For light polarised along a, the ε₂ of the transitions between bands is already over 1 at 0.3 eV, the lowest energy that is looked at, so no onset is given. A clear window, in which it stays under 1 just above the plasmon, is looked for only where the plasmon lies under 5 eV.", "At 633 nm, depending on the polarisation, it reflects 45% along a, 54% along b and 51% along c, a contrast of 8 points by the unrounded values.", "The absorption of a small sphere of it in water has no strong, clear peak between 0.5 and 5 eV, but rises to 49 μm² per μm³ by 5 eV. The sphere's plasmon needs ε₁ near −3.5 and a small ε₂.", "From 0.63 eV to 1.76 eV, ε₁ is negative for one polarisation and positive for another, and that is the widest of several such stretches. But to count as hyperbolic it has to be larger in size than ε₂ in both, and no such range is 0.05 eV wide. Within that stretch it comes nearest at 0.98 eV, where ε is −8.9 + 16i along a, 13 + 23i along b and −5.8 + 29i along c.", "The remaining notes are on the crystal's structure and ground state.", "Learned potentials relaxed some other structures of this formula and put them higher, and DFT didn't calculate them, so one may still be lower."]}, "run_times": {"this_property": ["r²SCAN single point with independent-particle optics (16 atoms, 288 k-points, 144-point k-mesh for the optics, 264 bands, k·p interpolation between the k-points): 87 s on 16 vCPUs (AMD EPYC)."]}}